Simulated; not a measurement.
{"formula": "NiSi2", "space_group": "Fm-3m", "property": "dilute substitutional solute", "of": {"solute": "Ga"}, "method": {"name": "r²SCAN supercell, relaxed in a fixed cell and corrected for its strain", "program": "dft", "known_error": "In pure non-magnetic metals, plain r²SCAN missed 22 measured heats of solution by 0.13 eV on average and up to 0.5, 32 changes of volume by 0.6 Å³ and up to 3.8, with transition metals' the worst, and 18 bindings with a vacancy by 0.07 eV and up to 0.2, and all three heats at saturation were 0.3 to 0.7 eV too high; no compound was checked."}, "notes": ["One atom of Ga took the place of one of Si or Ni in a supercell of 48 atoms that repeats every 9.3 Å, and the atoms were relaxed in the fixed cell. Each of two unlike sites was calculated.", "No site between the atoms was calculated. Each relaxation kept its starting symmetry, so a lower form with less would have been missed. Zero-point motion and the entropy of vibrations are left out."], "structure": {"cell": {"a": 5.384}, "sites": [["Ni", "4a", 0, 0, 0], ["Si", "8c", 0.25, 0.25, 0.25]], "relaxed_in": "r²SCAN", "starting_structure": "a measured one from the Crystallography Open Database"}, "values": {"replaces": "Si", "heat_of_solution_from_its_element_eV": -0.45, "chemical_potential_of_the_replaced_atom_for_that_heat_from_its_element_eV": -0.1, "heat_of_solution_at_saturation_eV": -0.17, "change_of_volume_Å3_per_solute_atom": 0.8, "strongest_binding_with_a_neighbouring_vacancy_that_is_not_rare_at_that_chemical_potential_eV": -0.17, "that_vacancy_is_of": "Si"}, "ground_state": {"method": "r²SCAN", "program": "dft", "energy_above_hull_meV_per_atom": 0, "magnetic_order": "none"}, "notes_on_the_results": {"notes": ["Its heat of solution on Si is −0.45 eV, counted from α-Ga (space group Cmce), so dissolving it gives off heat. That is for the growth of the host that favours the solute most, with a chemical potential, counted from the element at 0 K, of −0.10 eV for Si, in equilibrium with solid NiSi from the Materials Project. It would be 2.58 eV on Ni, in the growth that favours each. So those differences aren't site preferences. In a growth in which the host is poorest in Si, the Ga prefers the site of Si to that of Ni by 3.23 eV. In a growth in which the host is poorest in Ni, the Ga prefers the site of Si to that of Ni by 2.92 eV. At saturation the heat on Si is −0.17 eV, with chemical potentials, counted from the elements at 0 K, of −0.17 eV for Ga and 0.00 eV for Si, in equilibrium with solid Ni₂GaSi₃ from our own calculations. That heat depends on how stable solid Ni₂GaSi₃ really is, for which only a predicted structure was used. With little or no cost even then, it may dissolve far beyond the dilute limit, or form a compound that isn't listed.", "Relaxing moves the nearest atoms: 4 Ni by 0.07 Å outwards on average; 6 Si by under 0.01 Å on average. By the cell's stress and the host's bulk modulus, each atom of Ga would swell the crystal by 0.8 Å³, or 6% of a mean atom's volume. No moment was put on the solute.", "Its binding energy with a vacancy of Si at 2.69 Å is −0.17 eV, so they repel. There the Ga, which is on Si, moves 0.14 Å towards the empty site. With other neighbours it is 0.08 eV for Ni at 2.33 Å. Each is counted from the solute and the vacancy in cells of their own, with every cell corrected for its strain. A lone vacancy takes 0.14 eV on Si and 1.73 eV on Ni, in the growth for which the heat of solution is given. A kind that takes over 0.3 eV more than the cheapest is rare, and its binding doesn't count."]}, "run_times": {"this_property": ["Choice of a supercell: 4 s on 16 vCPUs (AMD EPYC).", "r²SCAN single point, 3 runs (3 atoms, 5,488 k-points): 6 to 7 s each on 4 vCPUs, summing to 19 s.", "r²SCAN single point, 12 runs: from 15 s (48 atoms, 3×3×3 k-mesh, spin-polarised) to 1.9 min (47 atoms, 7×7×7 k-mesh) on 16 vCPUs (AMD EPYC), summing to 7.5 min.", "r²SCAN relaxation in a fixed cell, 12 runs (3×3×3 k-mesh): from 9 s (48 atoms, 4 steps) to 32 s (47 atoms, 5 steps) on 16 vCPUs (AMD EPYC), summing to 3.6 min.", "Together these used 3.0 vCPU-hours.", "Its runs, timed or not, include those on the perfect crystal, but not any shared ones behind its elements' energies and its competing phases."]}}